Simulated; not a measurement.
{"formula": "TiCoSn", "space_group": "F-43m", "property": "relaxed structure and ground state", "method": {"name": "PBEsol", "program": "VASP 6.6.1", "in_general": "The crystal is relaxed with density functional theory in VASP, a plane-wave PAW code, using PBEsol, a GGA functional, with spin. DFT starts from a learned potential's guess (PET-MAD or PET-OMat) where that lies near the starting structure, and from the starting structure too where the guess goes far. A few collinear magnetic orders are tried wherever a moment survives, and the relaxation keeps the starting symmetry unless such an order lowers it. All this is at 0 K, for perfectly ordered crystals, without zero-point energy, spin–orbit coupling, a Hubbard U or long-range dispersion forces. VASP gives the energies, forces and stresses, and our own optimiser moves the atoms and the cell, with the stress corrected for the finite cutoff."}, "values": {"volume_Å3_per_atom": 16.87, "density_g_per_cm3": 7.4, "formation_energy_eV_per_atom": -0.357, "band_gap_eV": 0.0, "magnetic_order": "none"}, "structure": {"cell": {"a": 5.872}, "sites": [["Ti", "4a", 0, 0, 0], ["Co", "4c", 0.25, 0.25, 0.25], ["Sn", "4b", 0.5, 0.5, 0.5]], "relaxed_in": "PBEsol", "starting_structure": "a calculated one from the Materials Project", "before_relaxation": {"space_group": "F-43m", "cell": {"a": 5.951}, "sites": [["Ti", "4a", 0, 0, 0], ["Co", "4c", 0.25, 0.25, 0.25], ["Sn", "4b", 0.5, 0.5, 0.5]]}}, "notes_on_the_results": {"notes": ["Relaxed TiCoSn: space group F-43m, 3 atoms in the primitive cell, 16.87 Å³ per atom, 7.40 g/cm³", "Neighbours: Ti has 4 Co at 2.54 Å and 6 Sn at 2.94 Å. Co has 4 Sn at 2.54 Å and 4 Ti at 2.54 Å. Sn has 4 Co at 2.54 Å and 6 Ti at 2.94 Å.", "Formation energy: −0.357 eV per atom, from ω-Ti (space group P6/mmm; PBEsol puts this form 14 meV per atom lower than hcp Ti), ferromagnetic hcp Co (space group P6_3/mmc) and white Sn (space group I4_1/amd; PBEsol puts this form 30 meV per atom lower than grey Sn).", "Magnetism: no moments.", "This is the lowest state found from seven collinear starts. On the structure relaxed from parallel spins, rougher runs with fewer k-points give the states these energies in meV per Ti or Co atom: parallel (0.2 μB on Ti and 0.3 μB on Co), −4.9; no moments, 0. With each relaxed and with the full k-points, the lowest of them loses its moments.", "Band gap (PBEsol): none, so it is a metal. The density of states at the Fermi level, averaged over about 0.1 eV, is 2.14 per eV per atom."]}, "run_times": {"this_calculation": ["The learned potential PET-OMat, first guess at the structure, which DFT may not use (3 atoms): 9 s on 4 vCPUs (AMD EPYC).", "VASP, PBEsol single point, 8 runs (light settings): from 15 s (3 atoms, 8×8×8 k-mesh) to 9.9 min (12 atoms, 128 k-points, spin-polarised) on 16 vCPUs, summing to 15 min.", "The learned potential PET-OMat, finite-difference Hessian to precondition DFT's relaxation, 5 runs (3 atoms): 7 to 12 s each on 4 vCPUs (AMD EPYC), summing to 48 s.", "VASP, PBEsol relaxation, 5 runs (3 atoms): from 68 s (7×7×7 k-mesh, spin-polarised, 3 steps) to 3.3 min (13×13×13 k-mesh, spin-polarised, 5 steps) on 16 vCPUs, summing to 9.6 min.", "VASP, PBEsol single point with band energies (3 atoms, 1,024 k-points, bands at 96 k-points): 20 s on 16 vCPUs (Intel Xeon).", "Together these used 6.7 vCPU-hours."]}}